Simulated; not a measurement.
{"formula": "Ba2FeNbO6", "space_group": "Fm-3m", "property": "shifts of the vibrations at Γ with pressure", "method": {"name": "harmonic modes at Γ, from force constants by displacements in r²SCAN+U, in cells with 2% less and more volume, with the shape and atoms relaxed, in the same magnetic order", "program": "The DFT code, with our own scripts for the modes and their slopes", "known_error": "We haven't tested a magnet's slopes against measurement, but in 14 insulators without moments, half of 62 measured slopes, all under 10 cm⁻¹ per GPa, were met within 0.4."}, "notes": ["A Grüneisen parameter is −d ln ν/d ln V, and a slope is that times the frequency over the bulk modulus, both at zero pressure and 0 K.", "In our tests, two codes' Grüneisen parameters differed by up to 0.15 for lines above 170 cm⁻¹, and mostly by up to 0.4 for those from 90 to 150, and none under 90 was compared. For a line near 90 cm⁻¹ that pressure softens fast, they were −5.9 and −4.4.", "Polar modes are taken at their transverse frequencies.", "The magnetic order lowers the symmetry, and so splits some lines. Their means are given.", "The remaining notes are on the crystal's structure and ground state.", "In our tests on oxides, the gap in r²SCAN with a U missed measured ones by 0.5 eV on average, and was about as often too wide as too narrow.", "r²SCAN+U can choose the wrong magnetic order, or give one to a crystal that really has none."], "structure": {"cell": {"a": 8.12}, "sites": [["Ba", "8c", 0.25, 0.25, 0.25], ["Fe", "4a", 0, 0, 0], ["Nb", "4b", 0.5, 0.5, 0.5], ["O", "24e", 0.2535, 0, 0]], "relaxed_in": "r²SCAN+U (U = 2.5 eV on Fe)", "starting_structure": "a calculated one from the Alexandria database"}, "values": {"highest_mode_slope_cm-1_per_GPa": 6.5, "highest_mode_gruneisen_parameter": 1.4, "least_gruneisen_parameter_of_modes_from_50_cm-1": 0.54, "modes": [{"frequency_cm-1": 125, "symmetry": "T2g", "allowed_in": "Raman", "gruneisen_parameter": 2.0, "slope_cm-1_per_GPa": 1.5, "kinetic_energy_and_motion": "Ba 100%"}, {"frequency_cm-1": 150, "symmetry": "T1u", "allowed_in": "infrared", "gruneisen_parameter": 3.1, "slope_cm-1_per_GPa": 2.8, "kinetic_energy_and_motion": "Ba 45%, O 37%"}, {"frequency_cm-1": 151, "symmetry": "T1g", "allowed_in": "neither Raman nor infrared", "gruneisen_parameter": 0.6, "slope_cm-1_per_GPa": 0.5, "kinetic_energy_and_motion": "O 100%"}, {"frequency_cm-1": 165, "symmetry": "T1u", "allowed_in": "infrared", "gruneisen_parameter": 8.7, "slope_cm-1_per_GPa": 8.8, "kinetic_energy_and_motion": "Fe 51%, O 37%; stretches Fe–O"}, {"frequency_cm-1": 268, "symmetry": "T2u", "allowed_in": "neither Raman nor infrared", "gruneisen_parameter": 0.54, "slope_cm-1_per_GPa": 0.9, "kinetic_energy_and_motion": "O 100%"}, {"frequency_cm-1": 322, "symmetry": "T1u", "allowed_in": "infrared", "gruneisen_parameter": 0.99, "slope_cm-1_per_GPa": 1.9, "kinetic_energy_and_motion": "Nb 57%, Fe 33%"}, {"frequency_cm-1": 412, "symmetry": "T2g", "allowed_in": "Raman", "gruneisen_parameter": 0.64, "slope_cm-1_per_GPa": 1.6, "kinetic_energy_and_motion": "O 100%"}, {"frequency_cm-1": 453, "symmetry": "Eg", "allowed_in": "Raman", "gruneisen_parameter": 3.09, "slope_cm-1_per_GPa": 8.5, "kinetic_energy_and_motion": "O 100%; stretches Nb–O and Fe–O"}, {"frequency_cm-1": 502, "symmetry": "T1u", "allowed_in": "infrared", "gruneisen_parameter": 1.9, "slope_cm-1_per_GPa": 5.8, "kinetic_energy_and_motion": "O 97%; stretches Nb–O and Fe–O"}, {"frequency_cm-1": 771, "symmetry": "A1g", "allowed_in": "Raman", "gruneisen_parameter": 1.4, "slope_cm-1_per_GPa": 6.5, "kinetic_energy_and_motion": "O 100%; stretches Nb–O and Fe–O"}], "bulk_modulus_GPa": 165}, "ground_state": {"method": "r²SCAN+U", "program": "dft", "energy_above_hull_meV_per_atom": 0, "magnetic_order": "antiferromagnetic"}, "notes_on_the_results": {"notes": ["A separate calculation of its harmonic spectrum, by frozen waves, found no imaginary mode at its own wavevectors."]}, "run_times": {"this_property": ["r²SCAN+U relaxation in a fixed cell, 5 runs (20 atoms, 196 k-points, spin-polarised): from 15 s (1 step) to 29 s (3 steps) on 16 vCPUs (AMD EPYC), summing to 1.9 min.", "r²SCAN+U finite-difference Γ-point phonons with their ground state, 3 runs (20 atoms, 64 k-points, spin-polarised): 3.8 to 5.0 min each on 16 vCPUs (Intel Xeon), summing to 13 min.", "Together these used 3.9 vCPU-hours."]}}